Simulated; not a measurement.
{"defect": "interstitial Zn", "place": "3.9 Å into the amorphous HfO₂ from interface 2, amorphous In₃GaZn₂O₈ over amorphous HfO₂", "stack": "amorphous HfO₂ on amorphous In₃GaZn₂O₈", "series": ["interstitial Zn in a stack of amorphous HfO₂ on amorphous In₃GaZn₂O₈, by its depth at interface 2, amorphous In₃GaZn₂O₈ over amorphous HfO₂"], "model": "The clean cell has 260 atoms and is 11.0 × 11.0 Å in the plane. It repeats 14 Å of amorphous In₃GaZn₂O₈ and 12 Å of amorphous HfO₂, with no vacuum. The periodic stack has 14 Å of amorphous In₃GaZn₂O₈ and 12 Å of amorphous HfO₂, with two abrupt interfaces and no hydrogen. Both glasses were melted and quenched together, with walls to keep their cations from mixing, on the learned potential NEP89, and then annealed on the learned potential PET-MAD, while a restraint kept the layers from polarising along the normal. This one was chosen from 8 that r²SCAN relaxed, by their energies, gaps, built-in fields and odd coordinations. It was quenched as InGaZnO₄, and In then replaced half of the Ga, evenly in depth and on the sites with more neighbours. r²SCAN aged it by keeping whichever of 812 local disturbances lowered it, and relaxed its atoms and its period at a fixed area. The glass rearranged on that replacement, with atoms moving by up to 2.3 Å, so a site may have other neighbours than in the InGaZnO₄ stack. The disorder of so small a cell leaves a built-in field of about 0.4 V/nm in the amorphous In₃GaZn₂O₈, in r²SCAN. It is one model of many possible local structures.", "method": "Plane-wave PAW DFT in our DFT code, with waves that fade out about a cutoff of 510 eV and end at 561, the one k-point (¼, ¼, ¼) and 0.01 eV of Gaussian smearing. The meta-GGA r²SCAN and the screened hybrid HSE06 each relaxed all the atoms, at a fixed lattice. The learned potential PET-MAD, which knows no charge, relaxed 102 starts near this site and proposed 22 forms. Rough neutral single points, and then the relaxed states' orbitals, suggested which charges could be stable with the Fermi level between about -0.2 and 3.9 eV on HSE06's scale below. No charge past ±4 was tried, nor past ±2 in a cell that differs from the clean one only by an O atom or an added H. r²SCAN relaxed the likeliest forms, and some that were built by rule, with the charge +2, +1 or 0. In each charge that it held, it also relaxed any new form among the lowest two that another learned potential found from those forms and 32 or more distortions. That search had two rounds, whose starts and forms are counted together, repeats included. The second had more and other distortions, and handed up to twice as many forms to r²SCAN. HSE06 relaxed the lowest of them and further starts, with the charge +2 or +1. Each charge's lowest state was then solved again, in every functional, with a free spin and a search for lower electronic states. A charge counts only if it stays at the defect. Its periodic images are removed by this study's own solution of Komsa and Pasquarello's model, with a Gaussian charge and a fitted dipole between layers of calculated permittivity, lined up at the far atoms. As a check, HSE06 relaxed each state again in a cell of twice the area, without that search. A layer's band edges are calculated apart, in the same functional on a k-mesh, and lined up by the potential at its inner atoms. They are the bulk material's, and lack a thin layer's confinement, though a monolayer's are those of the lone sheet. A crystal's have r²SCAN's shift from spin–orbit coupling, which nothing else has, and a glass's lie in the tails of its bands. No energy has vibrations or temperature.", "known_errors": "Against 10 measured levels of dangling bonds at Si and SiC under SiO₂, HSE06 was 0.58 eV off on average (28% of the gap). That failed our check, as it did no better between like cases than predicting no change. On Si its +1/0 levels were on average 0.31 eV too low (28%), and its 0/−1 levels 0.13 eV too high (12%). On SiC those of a C adatom over a second-layer C, which may not be the measured centre, were 2.01 eV too high (62%). Against 46 measured levels of main-group defects in bulk crystals, placed in the middle of such stacks' channels, HSE06 gave a value for 43, and was 0.13 eV off on average (7% of the gap). That missed our marks, but beat predicting no change between like cases. Against 24 measured levels of transition metals placed likewise, HSE06 was 0.18 eV off on average (13% of the gap). That passed our check. Against 9 measured levels in insulators, which are less surely assigned, HSE06 gave a value for 7, and was 0.54 eV off on average (8% of the insulator's calculated gap), mostly too low. That missed our marks, but beat predicting no change between like cases. Against 36 measured valence offsets at insulators, HSE06 was 0.73 eV off on average (36% of their size), mostly too low. That missed our marks, but beat predicting no change between like cases. HSE06's isotropic hyperfine couplings were a median of 22% from 9 measured ones. That missed our marks, but beat predicting no change between like cases. A 4×4 k-mesh moved r²SCAN's formation energies of seven defects by up to 0.03 eV (about 1%) in a stack on Si that is 12 Å wide, and a Si vacancy's by 0.18 eV (about 5%) in one of 11 Å. The search for forms had one round unless the method says two, and it can miss a lower one, above all in a glass. After one round, a harder search put some charge over 0.1 eV lower in r²SCAN in 18 of 70 random defects, by 0.55 eV on average (19% of those formation energies) and up to 1.3. After two, a third round did so in 8 of 50 others, by 0.47 eV on average (23% of those formation energies) and up to 1.0. A state with fewer than two unpaired electrons had our DFT code's light search for lower electronic states, and its standard one lowered none of 180 such states. In 139 defects, VASP's r²SCAN levels on the same structures differed by 0.02 eV on average (0.8% of the first layer's HSE06 gap).", "notes": ["None of the other charges that were tried gave HSE06 a deep level in that range. This cell can't show a shallow level.", "The defect may have further levels in its own layer's wider gap, since a charge whose orbital lies in the bands of amorphous In₃GaZn₂O₈ can't be kept on it here.", "In HSE06 the valence band of amorphous HfO₂ reaches into the gap of amorphous In₃GaZn₂O₈, to 0.08 eV, so a level or a Fermi level under that lies in that band."], "conventions": "Edges, levels and orbitals count from each functional's own valence edge of amorphous In₃GaZn₂O₈, where that layer comes nearest to the defect. A formation energy has the Fermi level there, and exchanges atoms with hcp Zn. A solid element has its r²SCAN structure, a dense k-mesh, and no spin unless it's Cr, Mn, Fe, Co or Ni. A hybrid's energy for a metal is a doubtful zero, as the program often warned there of an unstable state, and its search lowered Co and Ni by 0.1 to 0.3 eV an atom. Atoms keep their numbers in the clean stack. The near atoms' places count from the defect's centre, with z across the layers. Each is at its periodic image nearest that, so a bond may cross the cell's edge. An IAO charge is an atom's charge in our DFT code's intrinsic atomic orbitals.", "band_edges_eV": {"HSE06": {"amorphous In₃GaZn₂O₈": {"valence": 0.0, "conduction": 2.26}, "amorphous HfO₂": {"valence": 0.08, "conduction": 5.63}}, "HISS": {"amorphous In₃GaZn₂O₈": {"valence": 0.0, "conduction": 3.19}, "amorphous HfO₂": {"valence": 0.07, "conduction": 6.43}}, "TASK": {"amorphous In₃GaZn₂O₈": {"valence": 0.0, "conduction": 2.07}, "amorphous HfO₂": {"valence": -0.1, "conduction": 5.21}}, "r²SCAN": {"amorphous In₃GaZn₂O₈": {"valence": 0.0, "conduction": 1.18}, "amorphous HfO₂": {"valence": -0.03, "conduction": 4.41}}}, "lowest held charges as the Fermi level rises through the gap of amorphous In₃GaZn₂O₈": {"HSE06": ["+2"], "HISS": ["+2"], "TASK": ["+2"], "r²SCAN": ["+2"]}, "charge_states": [{"charge": "+2", "formation_energy_eV": {"HSE06": -5.37, "HISS": -6.63, "r²SCAN": -3.74}, "in_HSE06": {"net_spin_moment_mu_B": 0, "atoms": [{"atom": "Zn261", "bonds_angstrom": {"O138": 1.911, "O258": 1.926, "O226": 2.068, "O216": 2.07, "O223": 2.202}, "iao_charge": 1.53}, {"atom": "In27", "bonds_angstrom": {"O181": 2.083, "O75": 2.096, "O81": 2.107, "O234": 2.178, "O240": 2.242}, "iao_charge": 1.17, "iao_charge_in_the_clean_stack": 1.16}, {"atom": "O207", "bonds_angstrom": {"Hf149": 2.098, "In31": 2.147, "Hf150": 2.176}, "bond_angles_degrees": [104.5, 110.9, 129.3], "iao_charge": -0.81, "iao_charge_in_the_clean_stack": -0.83}], "new_bonds_angstrom": {"In27–O240": 2.24, "O138–Zn261": 1.91, "O216–Zn261": 2.07, "O223–Zn261": 2.2, "O226–Zn261": 2.07, "O258–Zn261": 1.93}, "broken_bonds_angstrom": {"In27–O207": 2.85}, "largest_move_of_a_host_atom_angstrom": {"within 5 Å": 0.3, "beyond": 0.44}, "included_correction_for_periodic_images_eV": 0.16, "near_atoms_angstrom": {"Zn261": [0.0, 0.0, 0.0], "O138": [0.26, 1.87, -0.26], "O258": [-1.48, -0.59, 1.09], "O226": [0.22, -1.86, -0.88], "O216": [1.9, 0.21, 0.81], "O223": [-1.52, 0.16, -1.59], "O254": [2.19, -0.16, -1.62], "Hf158": [-1.95, -1.85, -0.59], "Hf156": [2.27, -1.8, -0.11], "O108": [1.26, -2.04, 1.79], "Hf165": [-0.49, 2.03, -2.19], "Hf176": [2.46, 1.68, -0.63], "Hf157": [-0.69, 3.13, 1.11], "Hf150": [-0.79, -2.07, 2.61], "O86": [0.78, 2.46, 2.24], "Hf148": [1.87, 0.45, 2.85], "O74": [0.16, -0.36, 3.51], "Hf149": [2.13, -3.78, 2.51], "O207": [0.34, -3.64, 3.61], "O181": [-1.46, -1.24, 5.86], "O81": [1.5, -1.73, 6.42], "In31": [-0.31, 5.43, 4.27], "In27": [-0.26, -2.88, 6.29], "O75": [-1.32, -4.65, 5.9], "O234": [1.07, -4.48, 6.95], "O240": [-1.36, -2.57, 8.21]}}, "change of HSE06's formation energy in a cell of twice the area, eV": -0.08, "higher_forms_without_the_electronic_search": {"r²SCAN": [{"eV_higher": 1.05, "net_spin_moment_mu_B": 0, "new_bonds_angstrom": {"In5–O260": 2.43, "Hf144–O195": 2.45, "Hf165–Zn261": 2.64, "O187–Zn261": 2.14, "O223–Zn261": 1.95, "O226–Zn261": 1.93, "O254–Zn261": 1.93}, "broken_bonds_angstrom": {"In5–O195": 3.35}}, {"eV_higher": 1.29, "net_spin_moment_mu_B": 0, "new_bonds_angstrom": {"O64–Hf160": 2.12, "O92–Hf180": 2.19, "Hf142–O199": 2.15, "O223–Zn261": 1.97, "O226–Zn261": 1.89, "O232–Zn261": 2.06, "O254–Zn261": 1.97}, "broken_bonds_angstrom": {"O64–Hf180": 3.15, "Hf154–O217": 2.87, "Hf159–O199": 4.01, "Hf160–O226": 3.14, "Hf160–O232": 3.13}}]}}], "charges_tried_and_not_held": {"HSE06": {"+1": "an electron lay in the stack's own empty states, wholly or in part"}, "r²SCAN": {"+1": "an electron lay in the stack's own empty states, wholly or in part", "0": "an electron lay in the stack's own empty states, wholly or in part"}}, "agreement_of_the_functionals": {"formation_energies_of_one_sign": "1 of 1"}, "run_times": ["r²SCAN relaxation in our DFT code, 9 runs (260 to 261 atoms): 135 to 619 s each on 16 vCPUs (AMD EPYC, AMD EPYC 9755, Intel Xeon, Intel Xeon 6975P-C).", "search of the defect's forms with the learned potential PET-MAD, 2 runs (261 atoms): 516 to 698 s each on 16 vCPUs (AMD EPYC).", "r²SCAN single point with a search for lower states in our DFT code, 2 runs (260 to 261 atoms): 209 to 219 s each on 32 vCPUs (AMD EPYC).", "r²SCAN rough single points on the proposed forms in our DFT code, 3 runs (261 atoms): 166 to 325 s each on 16 vCPUs (AMD EPYC, AMD EPYC 9755).", "relaxations with a learned potential, and not DFT, 2 runs (261 atoms): 12 to 14 s each on one shared H100.", "HSE06 relaxation in our DFT code (260 atoms): 35 s on one H200.", "HSE06 single point with a search for lower states in our DFT code (260 atoms): 1,199 s on 32 vCPUs (AMD EPYC).", "HSE06 relaxation in our DFT code (261 atoms): 595 s on 32 vCPUs (AMD EPYC).", "HSE06 relaxation in our DFT code, 3 runs (261 to 521 atoms): 41 to 63 s each on one H100.", "HSE06 single point with a search for lower states in our DFT code (261 atoms): 69 s on one H100.", "HISS single point with a search for lower states in our DFT code (261 atoms): 100 s on one H100.", "HISS single point with a search for lower states in our DFT code (260 atoms): 1,479 s on 32 vCPUs (AMD EPYC).", "TASK single point with a search for lower states in our DFT code (261 atoms): 19 s on one H100.", "TASK single point with a search for lower states in our DFT code (260 atoms): 177 s on 32 vCPUs (AMD EPYC).", "r²SCAN relaxation in our DFT code (260 atoms): 16 s on one H100."]}